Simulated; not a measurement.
{"formula": "PbBAsO5", "space_group": "P3_1", "property": "infrared spectrum", "method": {"name": "r²SCAN, from the harmonic vibrations at Γ and the Born charges", "program": "dft", "known_error": "In our tests of r²SCAN on 200 measured infrared and Raman lines of 41 crystals, half of the frequencies were within 1.6% and nine in ten within 7%, soft ones worst, but no intensity was compared with a measurement."}, "notes": ["By symmetry, the optical modes are 23A + 23E, seen in both Raman and infrared spectra.", "Only a few kinds of bond are examined in naming a mode's motion, so it may also stretch others.", "The lines are at their harmonic, transverse frequencies. Stability away from Γ wasn't calculated. Intensities are areas, averaged over directions and for a mole of the formula as it's written. A relative one has the largest as 100. Brackets give the direction of the field that is absorbed. Only the main shares of the kinetic energy are given.", "r²SCAN can greatly overstate the polar distortion of a salt of Pb or Bi, and the frequencies and the static permittivity may then be well off.", "The values leave out spin–orbit coupling.", "The remaining notes are on the crystal's structure and ground state.", "The gap in r²SCAN is typically 20 to 30% too narrow, by our tests.", "With spin–orbit coupling a gap in r²SCAN is usually too narrow, so it needn't be nearer the real one than the gap without."], "caution": "Some of these results are doubtful; see the notes after them.", "structure": {"cell": {"a": 7.157, "c": 6.932}, "sites": [["Pb", "3a", 0.0029, 0.3994, 0], ["B", "3a", 0.1064, 0.0932, 0.3545], ["As", "3a", 0.0042, 0.4066, 0.4994], ["O", "3a", 0.0533, 0.0079, 0.548], ["O", "3a", 0.1321, 0.3174, 0.3435], ["O", "3a", 0.1634, 0.5879, 0.6609], ["O", "3a", 0.337, 0.1538, 0.3082], ["O", "3a", 0.5326, 0.3954, 0.6831]], "relaxed_in": "r²SCAN", "starting_structure": "a calculated one from the Materials Project"}, "values": {"infrared_active_lines": 46, "strongest_line_cm-1": 797, "its_intensity_km_per_mol": 1013, "total_intensity_km_per_mol": 6637, "highest_polar_longitudinal_frequency_cm-1": 1128, "lines": [{"frequency_cm-1": 53, "symmetry": "A (∥ c)", "relative_intensity": 0, "raman_active": true, "kinetic_energy": "Pb 96%"}, {"frequency_cm-1": 55, "symmetry": "E (⊥ c)", "relative_intensity": 0, "raman_active": true, "kinetic_energy": "Pb 93%"}, {"frequency_cm-1": 62, "symmetry": "E (⊥ c)", "relative_intensity": 1, "raman_active": true, "kinetic_energy": "Pb 84%"}, {"frequency_cm-1": 64, "symmetry": "A (∥ c)", "relative_intensity": 0, "raman_active": true, "kinetic_energy": "Pb 71%, As 20%"}, {"frequency_cm-1": 71, "symmetry": "A (∥ c)", "relative_intensity": 0, "raman_active": true, "kinetic_energy": "O 52%, As 27%, Pb 20%"}, {"frequency_cm-1": 72, "symmetry": "E (⊥ c)", "relative_intensity": 10, "raman_active": true, "kinetic_energy": "O 57%, Pb 26%"}, {"frequency_cm-1": 89, "symmetry": "E (⊥ c)", "relative_intensity": 19, "raman_active": true, "kinetic_energy": "O 45%, Pb 36%, As 19%"}, {"frequency_cm-1": 96, "symmetry": "A (∥ c)", "relative_intensity": 18, "raman_active": true, "kinetic_energy": "Pb 42%, O 37%, As 16%"}, {"frequency_cm-1": 106, "symmetry": "A (∥ c)", "relative_intensity": 0, "raman_active": true, "kinetic_energy": "O 89%"}, {"frequency_cm-1": 126, "symmetry": "A (∥ c)", "relative_intensity": 0, "raman_active": true, "kinetic_energy": "O 71%"}, {"frequency_cm-1": 131, "symmetry": "E (⊥ c)", "relative_intensity": 0, "raman_active": true, "kinetic_energy": "O 78%, As 18%"}, {"frequency_cm-1": 169, "symmetry": "E (⊥ c)", "relative_intensity": 0, "raman_active": true, "kinetic_energy": "O 70%, As 26%"}, {"frequency_cm-1": 197, "symmetry": "A (∥ c)", "relative_intensity": 0, "raman_active": true, "kinetic_energy": "O 85%"}, {"frequency_cm-1": 198, "symmetry": "E (⊥ c)", "relative_intensity": 0, "raman_active": true, "kinetic_energy": "O 55%, As 43%"}, {"frequency_cm-1": 234, "symmetry": "A (∥ c)", "relative_intensity": 0, "raman_active": true, "kinetic_energy": "O 72%, As 27%"}, {"frequency_cm-1": 239, "symmetry": "E (⊥ c)", "relative_intensity": 1, "raman_active": true, "kinetic_energy": "O 78%, As 17%"}, {"frequency_cm-1": 283, "symmetry": "A (∥ c)", "relative_intensity": 7, "raman_active": true, "kinetic_energy": "O 86%"}, {"frequency_cm-1": 292, "symmetry": "A (∥ c)", "relative_intensity": 0, "raman_active": true, "kinetic_energy": "O 82%"}, {"frequency_cm-1": 295, "symmetry": "E (⊥ c)", "relative_intensity": 17, "raman_active": true, "kinetic_energy": "O 81%, As 17%"}, {"frequency_cm-1": 311, "symmetry": "A (∥ c)", "relative_intensity": 0, "raman_active": true, "kinetic_energy": "O 70%, As 27%"}, {"frequency_cm-1": 315, "symmetry": "E (⊥ c)", "relative_intensity": 4, "raman_active": true, "kinetic_energy": "O 74%, As 22%"}, {"frequency_cm-1": 346, "symmetry": "A (∥ c)", "relative_intensity": 17, "raman_active": true, "kinetic_energy": "O 66%, As 31%"}, {"frequency_cm-1": 354, "symmetry": "E (⊥ c)", "relative_intensity": 27, "raman_active": true, "kinetic_energy": "O 81%, As 16%"}, {"frequency_cm-1": 368, "symmetry": "A (∥ c)", "relative_intensity": 7, "raman_active": true, "kinetic_energy": "O 88%"}, {"frequency_cm-1": 387, "symmetry": "E (⊥ c)", "relative_intensity": 2, "raman_active": true, "kinetic_energy": "O 83%"}, {"frequency_cm-1": 416, "symmetry": "E (⊥ c)", "relative_intensity": 0, "raman_active": true, "kinetic_energy": "O 84%"}, {"frequency_cm-1": 483, "symmetry": "E (⊥ c)", "relative_intensity": 1, "raman_active": true, "kinetic_energy": "O 87%"}, {"frequency_cm-1": 500, "symmetry": "A (∥ c)", "relative_intensity": 4, "raman_active": true, "kinetic_energy": "O 86%"}, {"frequency_cm-1": 549, "symmetry": "A (∥ c)", "relative_intensity": 5, "raman_active": true, "kinetic_energy": "O 66%, B 29%"}, {"frequency_cm-1": 611, "symmetry": "E (⊥ c)", "relative_intensity": 15, "raman_active": true, "kinetic_energy": "O 90%"}, {"frequency_cm-1": 636, "symmetry": "A (∥ c)", "relative_intensity": 2, "raman_active": true, "kinetic_energy": "O 96%"}, {"frequency_cm-1": 700, "symmetry": "E (⊥ c)", "relative_intensity": 7, "raman_active": true, "kinetic_energy": "O 59%, B 37%"}, {"frequency_cm-1": 730, "symmetry": "A (∥ c)", "relative_intensity": 31, "raman_active": true, "kinetic_energy": "O 85%"}, {"frequency_cm-1": 746, "symmetry": "E (⊥ c)", "relative_intensity": 96, "raman_active": true, "kinetic_energy": "O 75%"}, {"frequency_cm-1": 775, "symmetry": "A (∥ c)", "relative_intensity": 1, "raman_active": true, "kinetic_energy": "B 83%", "motion": "stretches B–O"}, {"frequency_cm-1": 797, "symmetry": "E (⊥ c)", "relative_intensity": 100, "raman_active": true, "kinetic_energy": "O 54%, B 44%"}, {"frequency_cm-1": 838, "symmetry": "E (⊥ c)", "relative_intensity": 16, "raman_active": true, "kinetic_energy": "O 82%", "motion": "stretches B–O"}, {"frequency_cm-1": 849, "symmetry": "A (∥ c)", "relative_intensity": 3, "raman_active": true, "kinetic_energy": "O 81%, B 17%"}, {"frequency_cm-1": 869, "symmetry": "A (∥ c)", "relative_intensity": 9, "raman_active": true, "kinetic_energy": "O 76%"}, {"frequency_cm-1": 884, "symmetry": "A (∥ c)", "relative_intensity": 33, "raman_active": true, "kinetic_energy": "O 79%, As 20%"}, {"frequency_cm-1": 890, "symmetry": "E (⊥ c)", "relative_intensity": 17, "raman_active": true, "kinetic_energy": "O 74%, As 16%"}, {"frequency_cm-1": 909, "symmetry": "E (⊥ c)", "relative_intensity": 18, "raman_active": true, "kinetic_energy": "O 72%, B 20%"}, {"frequency_cm-1": 965, "symmetry": "A (∥ c)", "relative_intensity": 17, "raman_active": true, "kinetic_energy": "B 55%, O 44%", "motion": "stretches B–O"}, {"frequency_cm-1": 973, "symmetry": "E (⊥ c)", "relative_intensity": 73, "raman_active": true, "kinetic_energy": "B 62%, O 36%", "motion": "stretches B–O"}, {"frequency_cm-1": 988, "symmetry": "A (∥ c)", "relative_intensity": 69, "raman_active": true, "kinetic_energy": "B 59%, O 41%", "motion": "stretches B–O"}, {"frequency_cm-1": 1125, "symmetry": "E (⊥ c)", "relative_intensity": 5, "raman_active": true, "kinetic_energy": "B 55%, O 45%", "motion": "stretches B–O"}]}, "ground_state": {"method": "r²SCAN", "program": "dft", "energy_above_hull_meV_per_atom": 3, "magnetic_order": "none"}, "notes_on_the_results": {"notes": ["The second strongest line, at 746 cm⁻¹, is 96% as strong as the strongest, so a small error could make them change places.", "The Born charges, as means over directions and each element's atoms, are 3.48 for Pb, 2.69 for B, 3.66 for As and −1.97 for O. A line's dipole needn't follow from the mean Born charges, since their principal values run from −2.92 to −0.99 for O."]}, "run_times": {"this_property": ["r²SCAN DFPT Γ-point phonons, permittivity and Born charges with their ground state (24 atoms, 4×4×4 k-mesh, further k-points of its own for the field's response): 2.1 min on 16 vCPUs (Intel Xeon)."]}}